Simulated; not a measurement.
{"formula": "KCd(NO2)3", "space_group": "R3", "property": "Raman spectrum", "method": {"name": "harmonic modes at Γ, from force constants, Born charges and Raman tensors by perturbation theory in r²SCAN, with Placzek's formula for a powder's areas at 532 nm and 300 K, off resonance", "program": "The DFT code, with our own scripts for the modes, their symmetries and their areas", "known_error": "In our tests on 40 insulators, half of 110 measured Raman lines were met within 1.4%, and nine in ten within 7%; the line of largest area was the one that is measured strongest in 8 of 10 crystals (whose spectra we took from memory), and no efficiency was set against a measured one."}, "notes": ["Strongest means of largest area. Widths aren't calculated, and a narrow line may stand taller.", "Only a few kinds of bond are examined in naming a mode's motion, so it may also stretch others.", "Stability away from Γ wasn't calculated.", "The remaining notes are on the crystal's structure and ground state.", "The gap in r²SCAN is typically 20 to 30% too narrow, by our tests."], "caution": "Some of these results are doubtful; see the notes after them.", "structure": {"cell": {"a": 7.589, "c": 9.032}, "sites": [["K", "3a", 0, 0, 0], ["Cd", "3a", 0, 0, 0.4726], ["N", "9b", 0.1676, 0.3882, 0.317], ["O", "9b", -0.0004, 0.2331, 0.289], ["O", "9b", 0.1146, 0.7385, 0.4253]], "relaxed_in": "r²SCAN", "starting_structure": "a measured one from the Crystallography Open Database"}, "values": {"lines_allowed_by_symmetry": 20, "strongest_line_cm-1": 130, "strongest_line_percent_of_area": 14, "strongest_line_efficiency_1e-9_per_cm_per_sr": 84, "total_efficiency_1e-9_per_cm_per_sr": 620, "lines": [{"frequency_cm-1": 69, "symmetry": "E", "area_percent_of_strongest": 16, "kinetic_energy_and_motion": "K 73%"}, {"frequency_cm-1": 79, "symmetry": "A", "area_percent_of_strongest": 19, "kinetic_energy_and_motion": "K 78%"}, {"frequency_cm-1": 88, "symmetry": "E", "area_percent_of_strongest": 90, "kinetic_energy_and_motion": "O 75%"}, {"frequency_cm-1": 101, "symmetry": "A", "area_percent_of_strongest": 75, "kinetic_energy_and_motion": "O 78%; shifts NO₂ groups"}, {"frequency_cm-1": 115, "symmetry": "E", "area_percent_of_strongest": 87, "kinetic_energy_and_motion": "O 75%"}, {"frequency_cm-1": 130, "symmetry": "A", "area_percent_of_strongest": 100, "kinetic_energy_and_motion": "O 82%"}, {"frequency_cm-1": 131, "symmetry": "E", "area_percent_of_strongest": 38, "kinetic_energy_and_motion": "O 55%, N 24%, Cd 22%; shifts NO₂ groups"}, {"frequency_cm-1": 138, "symmetry": "A", "area_percent_of_strongest": 5, "kinetic_energy_and_motion": "O 47%, Cd 32%, N 20%"}, {"frequency_cm-1": 171, "symmetry": "A", "area_percent_of_strongest": 4, "kinetic_energy_and_motion": "O 88%; turns NO₂ groups"}, {"frequency_cm-1": 183, "symmetry": "E", "area_percent_of_strongest": 17, "kinetic_energy_and_motion": "O 87%; turns NO₂ groups"}, {"frequency_cm-1": 245, "symmetry": "E", "area_percent_of_strongest": 21, "kinetic_energy_and_motion": "O 68%, N 21%; shifts NO₂ groups"}, {"frequency_cm-1": 265, "symmetry": "A", "area_percent_of_strongest": 13, "kinetic_energy_and_motion": "O 70%, N 19%; shifts NO₂ groups"}, {"frequency_cm-1": 396, "symmetry": "A", "area_percent_of_strongest": 44, "kinetic_energy_and_motion": "N 69%, O 31%; turns NO₂ groups"}, {"frequency_cm-1": 402, "symmetry": "E", "area_percent_of_strongest": 39, "kinetic_energy_and_motion": "N 69%, O 31%; turns NO₂ groups"}, {"frequency_cm-1": 857, "symmetry": "E", "area_percent_of_strongest": 26, "kinetic_energy_and_motion": "O 80%, N 20%; bends NO₂ groups"}, {"frequency_cm-1": 860, "symmetry": "A", "area_percent_of_strongest": 81, "kinetic_energy_and_motion": "O 80%, N 20%; bends NO₂ groups"}, {"frequency_cm-1": 1297, "symmetry": "E", "area_percent_of_strongest": 15, "kinetic_energy_and_motion": "N 61%, O 39%; stretches N–O antisymmetrically"}, {"frequency_cm-1": 1312, "symmetry": "A", "area_percent_of_strongest": 8, "kinetic_energy_and_motion": "N 62%, O 38%; stretches N–O antisymmetrically"}, {"frequency_cm-1": 1380, "symmetry": "A", "area_percent_of_strongest": 16, "kinetic_energy_and_motion": "N 54%, O 46%; stretches N–O"}, {"frequency_cm-1": 1381, "symmetry": "E", "area_percent_of_strongest": 27, "kinetic_energy_and_motion": "N 55%, O 45%; stretches N–O"}], "optical_modes_by_where_symmetry_allows_them": {"Raman and infrared": "10A + 10E"}, "mean_electronic_permittivity": 2.72}, "ground_state": {"method": "r²SCAN", "program": "dft", "energy_above_hull_meV_per_atom": 112, "magnetic_order": "none"}, "notes_on_the_results": {"notes": ["The line at 88 cm⁻¹ is 90% as strong as the strongest, so a small error could make them change places.", "A spectrum might not resolve the strongest and the line at 131.0 cm⁻¹. As one line, they would have an efficiency of 117 × 10⁻⁹ per cm and steradian, but only vibrations that symmetry makes equal count as one line here.", "In the vibration at 130 cm⁻¹, with the largest move of an atom taken as 0.1 Å, the first-order changes of length include −0.01 to +0.02 Å for Cd–O (2.43 to 2.57 Å long, and changing most at 2.57) and −0.06 to +0.09 Å for K–O (2.95 to 3.35 Å long, and changing most at 3.01).", "For the three strongest lines, the sites with at least 15% of the kinetic energy are: O1 (68%) in the A line at 130 cm⁻¹; O1 (46%) and O2 (29%) in the E line at 88 cm⁻¹; O2 (38%) and O1 (38%) in the E line at 115 cm⁻¹. An element's sites are numbered in the structure's order.", "With a least direct gap of only 2.68 eV in r²SCAN, the Raman strengths are rough, and in our test a gap of 1.2 eV gave ZnO the wrong strongest line. They grow fast as a gap narrows, so any error in the gap shows in them, and a laser of 2.33 eV that is near the real gap, or above it, gives other strengths, by resonance.", "Polar modes are given at their transverse frequencies, with only the Raman area that is scattered within about 15 cm⁻¹ of those. Their longitudinal and oblique waves scatter at other frequencies, up to 1396 cm⁻¹, and are left out of the lines, the total and the shares.", "The remaining notes are on the crystal's structure and ground state.", "Learned potentials relaxed some other structures of this formula and put them higher, and DFT didn't calculate them, so one may still be lower."]}, "run_times": {"this_property": ["r²SCAN DFPT Γ-point phonons, permittivity and Born charges with their ground state (11 atoms, 108 k-points, further k-points of its own for the field's response): 30 s on 16 vCPUs (Intel Xeon).", "r²SCAN DFPT Raman tensors and χ⁽²⁾ with their ground state (11 atoms, 5×5×5 k-mesh, further k-points of its own for the field's response): 49 s on 16 vCPUs (Intel Xeon).", "Together these used 21 vCPU-minutes."]}}